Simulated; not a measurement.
{"formula": "InW3O9", "space_group": "P6mm", "property": "plasma frequency and Fermi velocity", "method": {"name": "r²SCAN+U (U = 3 eV on W)", "program": "The DFT code and BoltzTraP2 26.3.1", "known_error": "In our tests on 28 metals, its plasma frequencies missed the measured ones by 13% in the median and were mostly too high, most of all in the magnets Fe and FeSn, at 1.7 and 2.6 times the measured."}, "notes": ["BoltzTraP2 interpolated the bands from 273 irreducible k-points. The sums over the Fermi surface are at 300 K, without spin–orbit coupling. The plasma frequency is Drude's, unscreened. All electrons are taken to have one mean free path λ, which isn't calculated. Correlations that make electrons heavier are left out.", "These figures depend on the U, and this method can leave a real Mott insulator metallic.", "These are the figures of the magnetic order that is given, and can change much with that order.", "The remaining notes are on the crystal's structure and ground state.", "r²SCAN+U can choose the wrong magnetic order, or give one to a crystal that really has none."], "caution": "The crystal's structure or ground state is in some doubt; see the notes after the results.", "values": {"plasma_frequency_eV": 3.39, "rms_fermi_velocity_1e5_m_per_s": 7.56, "resistivity_times_mean_free_path_1e-16_ohm_m2": 32.4, "lowest_plasma_frequency_eV": 2.64, "highest_plasma_frequency_eV": 4.54, "resistivity_times_mean_free_path_along_best_axis_1e-16_ohm_m2": 18.5, "resistivity_times_mean_free_path_along_worst_axis_1e-16_ohm_m2": 52.0, "spin_polarisation_of_current_percent": 20}, "structure": {"cell": {"a": 7.409, "c": 3.803}, "sites": [["In", "1a", 0, 0, 0], ["W", "3c", 0.5, 0, 0.231], ["O", "3c", 0.5, 0, 0.7278], ["O", "6e", 0.2106, 0.7894, 0.226]], "relaxed_in": "r²SCAN+U (U = 3 eV on W)", "starting_structure": "a guess, made by putting other elements into another crystal's structure, and relaxing or resizing it with learned potentials"}, "ground_state": {"method": "r²SCAN+U", "program": "dft", "energy_above_hull_meV_per_atom": 49, "magnetic_order": "ferromagnetic", "kind_of_order_is_decided_in_this_method": false}, "notes_on_the_results": {"notes": ["The plasma frequency is 2.64 eV in the ab plane and 4.54 along c, with a root mean square of 3.39.", "The resistivity times λ is 52.0 × 10⁻¹⁶ Ω m² in the ab plane and 18.5 along c, with a harmonic mean of 32.4.", "The mean plasma frequency is 2.63 eV for the majority spin and 2.14 eV for the minority spin, which add in squares. In these sums the two spins have 0.06 and 0.05 states per eV and atom, with root-mean-square velocities of 8.04 and 6.97 × 10⁵ m/s. With one relaxation time, the current's spin polarisation is 20%, in favour of the majority spin.", "The remaining notes are on the crystal's structure and ground state.", "The magnetic order is undecided, since the lowest states are too close to rank with confidence.", "The ground state's Fermi level lies about 1.3 eV above a gap of about 0.7 eV, with 1 electron between them for every 13 atoms.", "The crystal comes out as a metal with its U, which suits insulators: a U favours moments, and an order of charges or orbitals that would open a gap can be missed."]}, "run_times": {"this_property": ["r²SCAN+U single point with band energies, 5 runs (13 atoms, 637 k-points, spin-polarised): from 20 s (bands at 56 k-points) to 46 s (bands at 320 k-points) on 16 vCPUs (AMD EPYC), summing to 2.9 min.", "BoltzTraP2, band interpolation and Boltzmann transport, 3 runs (13 atoms, 6 bands): from 9 s (56 irreducible k-points) to 9 s (273 irreducible k-points) on 4 vCPUs (AMD EPYC), summing to 27 s.", "Together these used 47 vCPU-minutes."]}}